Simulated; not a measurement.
{"formula": "SrRh6Si3As", "space_group": "P-6m2", "property": "Bader charges", "method": {"name": "r²SCAN, with Bader's analysis of the density", "program": "our DFT code", "known_error": "In our tests on over 100 crystals, our DFT code's and VASP's mean charges of an element differed by 0.01 e in the median, and by about 0.3 e at most, in perchlorates, where our DFT code's match a calculation with all the electrons."}, "notes": ["A Bader charge is not an oxidation state: in a salt it's usually smaller, and in an alloy it also counts how the atoms share the space.", "Our own script averages the atoms' charges, and gives any maximum of the density on a bond between two like atoms of a non-metal or metalloid to those atoms.", "Electrons between the atoms, as in an electride, count as an atom's unless the density has a maximum there."], "structure": {"cell": {"a": 7.059, "c": 3.827}, "sites": [["Sr", "1a", 0, 0, 0], ["Rh", "3j", 0.5344, 0.4656, 0], ["Rh", "3k", 0.1984, 0.8016, 0.5], ["Si", "3k", 0.7977, 0.2023, 0.5], ["As", "1c", "1/3", "2/3", 0]], "relaxed_in": "r²SCAN", "starting_structure": "a calculated one from the Open Quantum Materials Database"}, "values": {"mean_charges_e": {"Sr": 1.35, "Rh": -0.52, "Si": 0.54, "As": 0.15}, "mean_basin_volumes_Å3": {"Sr": 15.8, "Rh": 16.7, "Si": 12.2, "As": 12.7}}, "ground_state": {"method": "r²SCAN", "program": "our DFT code", "energy_above_hull_meV_per_atom": 60, "magnetic_order": "none"}, "run_times": {"this_property": ["Our DFT code, r²SCAN single point with Bader charges (11 atoms, 637 k-points): 41 s on 4 vCPUs (AMD EPYC)."]}}